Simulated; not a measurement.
{"formula": "Ge2Sb2Te5", "space_group": "Cm", "property": "phonon spectrum", "method": {"name": "harmonic phonons by finite displacements in r²SCAN+rVV10", "program": "Our DFT code for the forces and phonopy 4.13 for the interpolation, with our own scripts for the force constants and sums", "known_error": "In our tests of r²SCAN, 11 of 136 crystals with a measured structure had an imaginary mode, and in 7 crystals whose lowest mode was at 20i to 73i cm⁻¹, VASP's lay within 9 cm⁻¹ of it."}, "notes": ["The force constants are from frozen waves at 6 distinct wavevectors, on a superlattice that is at least 12 Å across.", "The electrons are smeared by 0.15 eV, which weakens any anomaly that comes from the Fermi surface.", "The zone's boundary is listed only where a wave doubles the cell.", "In a metal an imaginary mode can depend on the functional: in our test on a compound without moments, one of about 70i cm⁻¹ in r²SCAN was a real 75 in PBEsol.", "The k-points can move a metal's low modes far: in our tests a denser mesh raised one by half in one metal, and made a large imaginary one real in another.", "The dispersion's lines are in the reciprocal axes of the conventional cell, and run from Γ up to the wave that doubles the primitive cell. A point with * is interpolated, which is least sure for the lowest branches, and can make a real mode imaginary.", "A negative frequency is an imaginary one.", "Wavevectors q are in the reciprocal axes of the conventional cell.", "The values leave out spin–orbit coupling."], "caution": "Some of these results are doubtful; see the notes after them.", "values": {"has_imaginary_modes": true, "most_imaginary_frequency_cm-1": -61, "most_imaginary_at": "Γ", "highest_frequency_cm-1": 176, "optical_frequencies_at_gamma_cm-1": [-61, -27, 38, 43, 48, 57, 58, 63, 64, 70, 72, 78, 80, 85, 91, 95, 98, 105, 119, 124, 140, 145, 157, 166], "frequencies_at_zone_boundary_cm-1": {"q = (1, 0, 1/2)": [-48, -38, 33, 34, 39, 43, 46, 53, 56, 56, 62, 66, 66, 71, 79, 79, 81, 98, 99, 104, 110, 114, 130, 139, 149, 166, 172], "q = (1, 0, 0)": [-46, -34, 29, 38, 41, 45, 45, 46, 53, 55, 58, 62, 67, 75, 78, 81, 83, 95, 100, 101, 107, 122, 129, 138, 149, 162, 168], "q = (0, 0, 1/2)": [-45, -26, 26, 31, 36, 41, 46, 48, 55, 58, 63, 68, 68, 74, 76, 78, 80, 96, 99, 103, 110, 117, 122, 148, 156, 161, 171], "q = (1/2, 1/2, 0)": [29, 42, 48, 55, 60, 63, 66, 72, 73, 80, 81, 94, 96, 99, 103, 105, 108, 114, 120, 124, 126, 133, 143, 147, 152, 165, 174], "q = (1/2, 1/2, 1/2)": [29, 40, 49, 50, 57, 60, 66, 68, 74, 78, 86, 94, 96, 99, 102, 103, 107, 116, 118, 123, 125, 134, 142, 144, 159, 161, 174]}, "dispersion_cm-1": {"(ζ, 0, 0)": {"ζ = 0": [-61, -27, 0, 0, 0, 38, 43, 48, 57, 58, 63, 64, 70, 72, 78, 81, 85, 91, 95, 98, 105, 119, 124, 140, 145, 157, 166], "ζ = 1/2*": [-46, -38, 16, 27, 38, 42, 44, 48, 56, 57, 59, 65, 71, 72, 79, 81, 84, 97, 98, 105, 111, 118, 127, 139, 147, 161, 172], "ζ = 1": [-46, -34, 29, 38, 41, 45, 45, 46, 53, 55, 58, 62, 67, 75, 78, 81, 83, 95, 100, 101, 107, 122, 129, 138, 149, 162, 168]}, "(0, ζ, 0)": {"ζ = 0": [-61, -27, 0, 0, 0, 38, 43, 48, 57, 58, 63, 64, 70, 72, 78, 81, 85, 91, 95, 98, 105, 119, 124, 140, 145, 157, 166], "ζ = 1/2*": [23, 28, 32, 54, 61, 61, 65, 73, 77, 80, 84, 93, 96, 98, 101, 104, 109, 114, 116, 125, 125, 131, 134, 148, 160, 163, 170], "ζ = 1": [-46, -34, 29, 38, 41, 45, 45, 46, 53, 55, 58, 62, 67, 75, 78, 81, 83, 95, 100, 101, 107, 122, 129, 138, 149, 162, 168]}, "(0, 0, ζ)": {"ζ = 0": [-61, -27, 0, 0, 0, 38, 43, 48, 57, 58, 63, 64, 70, 72, 78, 81, 85, 91, 95, 98, 105, 119, 124, 140, 145, 157, 166], "ζ = 1/4*": [-52, -30, 17, 23, 34, 35, 41, 45, 57, 58, 65, 66, 70, 72, 76, 81, 83, 96, 97, 102, 112, 118, 124, 133, 152, 162, 168], "ζ = 1/2": [-45, -26, 26, 31, 36, 41, 46, 48, 55, 58, 63, 68, 68, 74, 76, 78, 80, 96, 99, 103, 110, 117, 122, 148, 156, 161, 171]}}, "density_of_states": {"bin_width_cm-1": 10, "percent_of_modes": [0, 1, 3, 4, 6, 9, 10, 10, 8, 8, 9, 7, 6, 4, 4, 3, 4, 3], "percent_imaginary": 2.1}, "mean_frequency_cm-1": null, "zero_point_energy_meV_per_atom": null, "vibrational_entropy_J_per_K_mol_atoms": null, "isochoric_heat_capacity_J_per_K_mol_atoms": null}, "measured": ["Measured on Ge2Sb2Te5 (alloy, P-3m1): highest zone-centre phonon 173.4 cm⁻¹ (Raman scattering at 633 nm)."], "structure": {"cell": {"a": 13.703, "b": 6.035, "c": 9.691, "beta": 136.11}, "sites": [["Ge", "2a", 0, 0, 0], ["Ge", "2a", 0.208, 0, 0.8004], ["Sb", "2a", 0.3817, 0, 0.5731], ["Sb", "2a", 0.5973, 0, 0.4206], ["Te", "2a", 0.079, 0, 0.4054], ["Te", "2a", 0.2747, 0, 0.1896], ["Te", "2a", 0.4848, 0, 0.0058], ["Te", "2a", 0.6879, 0, 0.8102], ["Te", "2a", 0.891, 0, 0.6189]], "relaxed_in": "r²SCAN+rVV10", "starting_structure": "a calculated one from the Materials Project"}, "ground_state": {"method": "r²SCAN+rVV10", "program": "our DFT code", "energy_above_hull_meV_per_atom": 58, "magnetic_order": "none"}, "notes_on_the_results": {"notes": ["The imaginary modes weren't calculated again with more k-points, although too few can make one where the bands are steep.", "There are imaginary modes at 4 of the 6 wavevectors that were calculated. The lowest calculated mode is 61i cm⁻¹ at Γ. It has 52% of its kinetic energy on Ge, 35% on Te and 13% on Sb, and moves the atoms mostly along b. Ge moves furthest. So the crystal, as calculated, would distort at 0 K, unless zero-point motion prevents it. Heat can make such a structure stable, which harmonic phonons can't show.", "The sums over the modes don't count as values, since they need every mode to be real. With every imaginary mode, which is 2.1% of all, taken as a real one of the same size, the sums over the zone give a mean frequency of 90 cm⁻¹, a zero-point energy of 16.7 meV per atom, and at 298 K an entropy of 49.0 and a heat capacity of 24.5 J/(K·mol of atoms).", "It's calculated as a metal, without LO–TO splitting, so if the real crystal has a gap, the top of each band of modes may be too low.", "The remaining notes are on the crystal's structure and ground state.", "Another structure of this formula, one from the Materials Project in space group P-3m1, whose strongest bonds, judged by their lengths, form layers, lies 35 meV per atom below the crystal.", "The ground state's bands, in r²SCAN+rVV10, touch or overlap only slightly, and that functional can close a real gap."]}, "run_times": {"this_property": ["Our DFT code, r²SCAN+rVV10 single point, 145 runs: from 15 s (9 atoms, 360 k-points) to 2.4 min (18 atoms, 180 k-points) on 16 vCPUs, summing to 2.0 h.", "phonopy, phonon spectrum and thermal properties from given force constants (9 atoms): 2 s on 4 vCPUs (AMD EPYC).", "phonopy, phonon density of states from given force constants (9 atoms): 2 s on 4 vCPUs (AMD EPYC).", "phonopy, phonon dispersion from given force constants (9 atoms): 2 s on 4 vCPUs (AMD EPYC).", "Together these used 33 vCPU-hours."]}}